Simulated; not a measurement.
{"material": "amorphous Si₆₉N₁₈C₁₃ at 2.655 g/cm³", "family": "covalent amorphous films", "design": {"base": "Si", "second": "C", "second_percent": 13, "third": "N", "third_percent": 18, "fourth": null, "fourth_percent": 0, "packing": 104}, "nominal_atomic_percent": {"C": 13.0, "N": 18.0, "Si": 69.0}, "method": "One cell of this glass, which learned potentials quenched from the melt and DFT then relaxed. One cell's values scatter about the glass's. Springs hindered gas molecules from forming while it was hot, and where there is Si they also hinder any O from bonding to C or H. The density is an input. So fast a quench leaves far more dangling bonds than a real film has, and the composition may really crystallise or unmix. VASP then calculated the cells in r²SCAN+rVV10 at one k-point, without spin. A cell counts as relaxed if no force is over 0.15 eV/Å. A learned potential proposes how the ions follow a strain or a field, and directions in which it slides are pinned. That can leave one cell's modulus a fifth too high. The moduli are Voigt's averages, an upper bound. Neighbours are counted within 0.4 Å of the sum of their covalent radii but not across four-membered rings, and their means are over the atoms other than hydrogen. The mean bond length averages each kind of bond's median, and leaves out bonds to hydrogen. The formation energy is from the elements' crystals and molecules, whose runs had their own cutoff and k-meshes, with no correction. The electrons' responses are plain r²SCAN's. The spectrum is of independent electrons on a finer mesh, with the empty bands raised by HSE06's shift. The index is at 633 nm, from ε∞ in a finite field, with that spectrum's dispersion. A defect's absorption can pull a cell's index below √ε∞.", "check_against_measurements": {"summary": "Against measurements on deposited films, at their measured densities, this method's mean error, and its root-mean-square error in a change, were: Young's modulus 15% high and 31% (9 cases, and 4 with no value); index 31% high and 76% (10 cases, and 7 with no value); dielectric constant κ 4% low and 23% (13 cases, and 1 with no value). Over amorphous materials of all sorts, they were 1% high and 2% for 50 bond lengths, and 1% high and 13% for 53 coordination numbers. The index did no better than predicting no change. No formation energy or thermal conductivity was compared.", "properties": {"Young's modulus": {"bar": "missed, with an error in a change of 31%, against a bar of 22% and 143% for predicting no change", "least_change_taken_as_resolved": "37%"}, "dielectric constant κ": {"bar": "missed, with an error in a change of 23%, against a bar of 15% and 40% for predicting no change", "least_change_taken_as_resolved": "27%"}, "mean bond length": {"bar": "missed, with an error in a change of 2.7% among films, against a bar of 2% and 22% for predicting no change", "least_change_taken_as_resolved": "4%"}, "mean coordination number": {"bar": "missed, with an error in a change of 13% (15% among films), against a bar of 10% and 69% for predicting no change", "least_change_taken_as_resolved": "17%"}}, "failed": {"refractive index": "an error in a change of 76%, against a bar of 3.5% and 18% for predicting no change"}}, "atoms_in_the_cell": {"C": 13, "N": 18, "Si": 69}, "density_g_per_cm3": 2.655, "youngs_modulus_gpa": 175.455, "mean_coordination": 3.8, "mean_bond_length_angstrom": 2.071, "formation_energy_ev_per_atom": -0.095, "pressure_gpa": -3.144, "bulk_modulus_gpa": 108.243, "shear_modulus_gpa": 71.332, "failures": [], "structure_from_the_learned_potential": {"cubic_cell_side_angstrom": 11.364, "positions_angstrom": {"C": [[7.143, 1.01, 2.502], [11.138, 10.65, 10.98], [5.234, 4.994, 9.956], [8.122, 3.896, 10.598], [1.518, 6.051, 0.778], [9.106, 8.966, 0.237], [0.23, 7.543, 9.82], [5.617, 11.265, 10.87], [6.134, 7.998, 10.471], [6.74, 9.554, 1.737], [3.784, 8.963, 5.498], [3.307, 6.067, 6.71], [8.483, 0.598, 11.288]], "N": [[1.225, 7.583, 5.247], [9.156, 2.927, 1.673], [1.611, 8.843, 0.747], [2.456, 10.315, 9.85], [10.144, 9.404, 8.528], [7.688, 3.805, 3.925], [10.647, 2.317, 10.537], [3.26, 7.575, 10.178], [9.713, 6.192, 0.871], [5.923, 5.772, 5.107], [4.707, 9.366, 8.375], [6.262, 3.748, 1.459], [7.431, 10.07, 9.08], [8.465, 0.935, 5.059], [7.911, 9.75, 4.337], [9.753, 11.027, 2.522], [2.01, 8.536, 7.774], [4.498, 6.076, 0.998]], "Si": [[4.716, 6.729, 10.736], [7.261, 1.851, 8.164], [6.325, 5.359, 8.429], [5.632, 1.551, 9.879], [8.153, 3.945, 8.658], [8.221, 0.213, 9.455], [10.482, 3.73, 2.532], [9.654, 10.752, 0.756], [7.509, 7.067, 9.442], [11.001, 7.893, 5.885], [11.317, 0.834, 9.865], [2.127, 0.464, 8.935], [4.971, 0.907, 5.193], [1.713, 7.454, 11.046], [6.032, 6.826, 3.704], [10.767, 3.111, 5.964], [4.965, 9.792, 2.335], [5.209, 6.343, 6.634], [1.55, 10.403, 11.359], [9.666, 7.793, 1.638], [10.065, 11.267, 8.164], [7.322, 8.356, 0.468], [11.214, 10.367, 5.525], [8.35, 11.337, 3.602], [1.599, 2.945, 6.913], [7.399, 9.641, 6.059], [0.305, 8.263, 8.079], [0.288, 3.784, 10.606], [2.13, 4.786, 3.589], [11.227, 5.266, 0.966], [6.13, 5.663, 1.621], [7.696, 8.513, 3.11], [0.597, 8.507, 2.155], [1.594, 0.287, 6.661], [5.868, 9.683, 9.689], [6.998, 11.352, 0.9], [11.351, 10.549, 3.215], [7.11, 0.59, 6.159], [3.193, 10.813, 5.235], [5.32, 0.97, 2.909], [3.061, 4.45, 5.685], [9.083, 6.473, 5.773], [9.112, 2.433, 11.363], [3.142, 8.933, 9.038], [1.823, 0.677, 3.355], [9.932, 4.977, 7.43], [0.165, 5.688, 9.07], [2.559, 7.777, 6.303], [8.259, 5.738, 11.355], [2.32, 1.025, 1.044], [0.786, 2.807, 3.877], [6.273, 3.635, 10.946], [4.809, 3.358, 2.63], [6.08, 4.086, 4.62], [10.435, 8.992, 10.289], [2.254, 5.143, 8.053], [1.751, 7.132, 3.648], [9.938, 0.878, 6.014], [5.236, 8.764, 6.722], [3.634, 4.053, 9.56], [3.003, 5.125, 1.416], [7.616, 2.849, 2.45], [8.386, 8.906, 8.124], [3.875, 2.047, 8.442], [4.774, 2.928, 6.268], [4.037, 8.168, 3.766], [4.274, 11.281, 0.811], [2.432, 3.254, 0.055], [9.267, 4.489, 4.408]]}}, "structure_relaxed_by_dft": {"cubic_cell_side_angstrom": 11.364, "positions_angstrom": {"C": [[7.152, 1.002, 2.51], [11.177, 10.672, 10.965], [5.244, 4.949, 9.971], [8.098, 3.903, 10.709], [1.425, 6.101, 0.749], [9.117, 9.022, 0.229], [0.182, 7.59, 9.796], [5.631, 11.27, 10.84], [6.076, 8.025, 10.466], [6.808, 9.609, 1.722], [3.776, 8.98, 5.448], [3.311, 6.152, 6.829], [8.505, 0.635, 11.299]], "N": [[1.209, 7.512, 5.191], [9.195, 2.926, 1.756], [1.697, 8.857, 0.678], [2.462, 10.327, 9.748], [10.122, 9.417, 8.51], [7.679, 3.769, 3.985], [10.693, 2.335, 10.573], [3.156, 7.345, 9.872], [9.645, 6.191, 0.954], [5.884, 5.747, 5.072], [4.705, 9.374, 8.307], [6.139, 3.69, 1.564], [7.427, 10.087, 9.059], [8.414, 0.938, 5.059], [7.93, 9.745, 4.348], [9.788, 11.042, 2.521], [1.945, 8.594, 7.684], [4.481, 6.129, 0.966]], "Si": [[4.766, 6.677, 10.687], [7.276, 1.857, 8.235], [6.324, 5.34, 8.426], [5.604, 1.588, 9.899], [8.134, 3.954, 8.796], [8.249, 0.219, 9.468], [10.539, 3.699, 2.669], [9.687, 10.777, 0.747], [7.464, 7.078, 9.452], [10.996, 7.821, 5.866], [11.325, 0.848, 9.863], [2.101, 0.494, 8.827], [4.957, 0.903, 5.248], [1.625, 7.466, 10.995], [6.058, 6.826, 3.668], [10.4, 3.16, 6.293], [5.045, 9.813, 2.349], [5.238, 6.349, 6.618], [1.6, 10.428, 11.303], [9.659, 7.827, 1.628], [10.06, 11.278, 8.177], [7.336, 8.292, 0.499], [11.148, 10.349, 5.485], [8.361, 11.328, 3.592], [1.276, 2.736, 5.973], [7.407, 9.667, 6.055], [0.238, 8.283, 8.049], [0.297, 3.828, 10.709], [2.615, 4.659, 3.526], [11.147, 5.26, 1.053], [6.121, 5.597, 1.601], [7.735, 8.529, 3.08], [0.643, 8.447, 2.098], [1.537, 0.299, 6.548], [5.861, 9.7, 9.661], [7.028, 11.355, 0.888], [0.013, 10.492, 3.166], [7.076, 0.611, 6.199], [3.191, 10.812, 5.163], [5.358, 0.833, 2.994], [2.957, 4.478, 5.869], [9.128, 6.373, 5.868], [9.14, 2.46, 0.053], [3.116, 8.98, 8.894], [1.898, 0.527, 3.157], [9.926, 5.004, 7.671], [0.247, 5.709, 9.158], [2.533, 7.801, 6.24], [8.118, 5.802, 0.148], [2.415, 1.023, 0.928], [1.177, 2.722, 3.607], [6.254, 3.615, 11.024], [4.736, 3.169, 2.812], [6.093, 4.035, 4.699], [10.42, 9.026, 10.298], [2.577, 5.891, 8.579], [1.81, 7.06, 3.593], [9.862, 0.852, 6.036], [5.251, 8.767, 6.659], [3.597, 4.068, 9.606], [2.947, 5.29, 1.34], [7.616, 2.832, 2.501], [8.355, 8.909, 8.123], [3.876, 2.096, 8.45], [4.68, 2.934, 6.304], [4.052, 8.152, 3.718], [4.283, 11.185, 0.742], [2.466, 3.3, 0.15], [9.285, 4.354, 4.55]]}}, "run_times": ["melt and quenches on learned NEPs in LAMMPS, and an anneal on PET-MAD-S 1.6, 6 runs (100 atoms): 2,924 to 5,000 s each on 4 vCPUs (AMD EPYC).", "r²SCAN+rVV10 relaxation in VASP, 6 runs (100 atoms): 364 to 994 s each on 16 vCPUs (AMD EPYC, Intel Xeon).", "r²SCAN response to a field in VASP, with no result, 2 runs: 68 to 94 s each on 16 vCPUs (AMD EPYC).", "r²SCAN+rVV10 elastic constants in VASP, 5 runs (100 atoms): 770 to 1,219 s each on 16 vCPUs (AMD EPYC, Intel Xeon).", "HSE06 levels in VASP, 4 runs (100 atoms): 116 to 158 s each on 16 vCPUs (AMD EPYC).", "r²SCAN optical spectrum in VASP, 4 runs (100 atoms): 286 to 702 s each on 16 vCPUs (AMD EPYC, Intel Xeon).", "r²SCAN response to a field in VASP, 2 runs (100 atoms): 1,793 to 1,983 s each on 16 vCPUs (AMD EPYC).", "r²SCAN+rVV10 force constants in VASP, 2 runs (100 atoms): 514 to 782 s each on 16 vCPUs (AMD EPYC, Intel Xeon).", "r²SCAN+rVV10 elastic constants in VASP, with no result: 357 s on 16 vCPUs (AMD EPYC)."]}